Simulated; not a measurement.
{"formula": "BaSrYSbO6", "space_group": "F-43m", "property": "orbital make-up of the electronic states", "method": {"name": "r²SCAN, with Löwdin's projections of the states", "program": "our DFT code", "known_error": "In our tests on 61 crystals, our DFT code and VASP agreed within 0.05 eV on a centre and 1 point on a share nine times in ten, but another choice of orbitals often changes a share by 10 to 60% of itself, and typically moves a centre by 0.1 eV, or by 0.3 for an early metal's d and 0.7 for a metal's p."}, "notes": ["Our DFT code projects the states on free atoms' orbitals, made orthogonal by Löwdin's method, and our own script averages over energy, so counts and shares are approximate.", "A shell's centre is the mean energy of the middle 80% of its filled states, over all its element's atoms, and its marks are the means around their 10% and 90% points. Its count includes its share of the bonds, so a formally empty shell has one too.", "What a shell has below the lowest energy that is counted, as in the 2s bands of N, O and F, is left out, so its count can be short.", "Energies are from the valence-band top, and states are counted down to −12 eV, or −17 for Ba 5p and Sb 5s. A shell may have gaps between its marks, so its centre is a mean and needn't be a level. Weight in a distant band can pull a mark far out, and the centre too.", "The shares of the highest filled and the lowest empty state are means over any states that are degenerate with them. Those within 0.3 eV can differ, since a flatter band nearby can outweigh that state.", "The empty d shells of Ba and Sr are projected on for the shares, and not for the counts.", "The d shells of Ba, Sr and Y are wide enough to take in part of the neighbours' states, so their weight in the filled states can be too high.", "These states are calculated without spin–orbit coupling, which would split Ba 5p and Sb 5p.", "The remaining notes are on the crystal's structure and ground state.", "The gap in r²SCAN is typically 20 to 30% too narrow, by our tests."], "caution": "Some of these results are doubtful; see the notes after them.", "structure": {"cell": {"a": 8.373}, "sites": [["Ba", "4a", 0, 0, 0], ["Sr", "4b", 0.5, 0.5, 0.5], ["Y", "4c", 0.25, 0.25, 0.25], ["Sb", "4d", 0.75, 0.75, 0.75], ["O", "24g", 0.5135, 0.25, 0.25]], "relaxed_in": "r²SCAN", "starting_structure": "a calculated one from the Materials Project"}, "values": {"filled_shells": {"Ba 5p": {"electrons_per_atom": 5.9, "centre_eV": -10.58, "lower_mark_eV": -10.7, "upper_mark_eV": -9.8}, "Y 4d": {"electrons_per_atom": 1.4, "centre_eV": -2.5, "lower_mark_eV": -5.5, "upper_mark_eV": -1.2}, "Sb 5s": {"electrons_per_atom": 0.7, "centre_eV": -7.24, "lower_mark_eV": -7.5, "upper_mark_eV": -7.0}, "Sb 5p": {"electrons_per_atom": 1.1, "centre_eV": -4.08, "lower_mark_eV": -4.5, "upper_mark_eV": -3.5}, "O 2p": {"electrons_per_atom": 5.1, "centre_eV": -1.75, "lower_mark_eV": -4.3, "upper_mark_eV": -0.5}}, "shares_within_0.3_eV_of_the_valence_band_top_percent": {"O 2p": 97, "Sr 4d": 1, "Ba 5d": 1, "the rest": 1}, "shares_within_0.3_eV_of_the_conduction_band_bottom_percent": {"O 2p": 17, "Sb 5s": 17, "the rest": 66}, "shares_of_the_highest_filled_state_percent": {"O 2p": 99, "the rest": 1}, "shares_of_the_lowest_empty_state_percent": {"Sb 5s": 16, "O 2p": 14, "the rest": 70}}, "ground_state": {"method": "r²SCAN", "program": "our DFT code", "energy_above_hull_meV_per_atom": 27, "magnetic_order": "none"}, "notes_on_the_results": {"notes": ["The highest energy at which Ba 5p holds most of the states is −10.38 eV, and the next band begins 2.75 eV above that.", "The rest of the states lies in shells that aren't named, such as most elements' outer s, or in no orbital, as between the atoms. At the conduction-band bottom it is so large that the named shells are a poor description. Most metals' empty p shells aren't projected on, so their neighbours' counts and shares take in part of that weight.", "The remaining notes are on the crystal's structure and ground state.", "Another structure of this formula, one from the Materials Project in space group P222, lies 12 meV per atom below the crystal."]}, "run_times": {"this_property": ["Our DFT code, r²SCAN single point with density of states, 2 runs (10 atoms, 5×5×5 k-mesh, 12×12×12 k-mesh for the density of states): 10 s each on 16 vCPUs (AMD EPYC).", "Of these, the runs added for the analysis of the shells (methods run: r²SCAN) used 2.7 vCPU-minutes.", "Of these, the runs added for the analysis of the band edges (methods run: r²SCAN) used 2.7 vCPU-minutes.", "A calculation may also rest on runs that weren't added for it."]}}